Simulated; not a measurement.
{"property": "cleavage", "host": "RuO2", "host_structure": "rutile-type", "plane": "(1 0 1)", "series": ["The cleavage of rutile-type RuO2", "The cleavage of rutile-type crystals on (1 0 1)"], "definition": "The work of separation is the energy to part the crystal at a cut, per unit area, and so is the sum of the two new faces' energies. The rigid one moves the two sides apart with no atom relaxed, and the traction is its slope with the opening. The cut is the one with the lowest relaxed work that was found in the plane's own cell, and the lowest work also counts any wider cell that was searched. Griffith's toughness is the stress intensity at which a sharp mode-I crack on this plane releases the lowest work, by anisotropic elasticity in plane strain. It is given as a range over the directions of the crack's front. It leaves out lattice trapping and plastic flow, so a ductile metal's real toughness is far higher. The z axis is the plane's normal, so a slab's upper face is (1 0 1).", "method": "r²SCAN in VASP 6.6.1 (a patched build), on 36 atoms that are 15.3 Å thick, in a cell of 4.48 × 5.45 Å, with about 12.5 Å of vacuum once they're apart. The learned potential PET-MAD ranked 21 cuts of the plane's own cell, and searched the lowest for other forms, in 72 relaxations from shakes and bursts of heat. No wider cell was searched. r²SCAN then relaxed the starts that are listed, and every value and structure here is DFT's. No atom was added or removed, and a reconstruction of a longer period would be missed. Forms in which N or O pairs as in a molecule were left out, where there was any other. Proposed forms in which a layer peels off were left out, since in a metastable crystal they begin another phase. So were clean faces on which the search's heat or hard shakes had put an atom on another element's site, or sunk one metal below another, which takes diffusion. The slab's middle, with 8 of its atoms, was held as in the crystal. The rest was relaxed on 25 k-points, and the energy is on 64 k-points, with Methfessel–Paxton smearing of 0.2 eV and, where its faces differ, a dipole correction. A relaxation had that only if the slab has a gap and its two vacuum levels differ by over 1 eV. The closed cell has the same points in the plane, and its cut was opened by lengthening its third vector, with fewer points along that as it opens, which can move the curve's tail by up to 3% of the work. All values are from plane waves to 600 eV and the PAW datasets Ru_sv_GW and O_GW_new. Stresses were corrected for the basis's Pulay stress. The clean cells were run without spin. PBEsol, RPBE and r²SCAN+rVV10 repeated the key energies, and the traction at r²SCAN's peak, as single points on its structures, strained to their own lattices, but for r²SCAN+rVV10, which is on r²SCAN's. The other functionals had the starting moments of r²SCAN's magnetic states, and tried no others. Bader's charges are from critic2. Neighbours are listed out to 2.36 Å, or to 1.22 times the nearest one's distance if that is more, and gaps are those on the k-mesh. There is no spin–orbit coupling, zero-point motion or temperature.", "known_errors": "The main method missed its check against published measurements, most of them taken from abstracts or at second hand: Griffith's toughness was off by 64% (1.3 MPa√m) at the median of 12 measured planes of metallic crystals, and too low in 9, as plastic flow adds to the real one, and the order was right in 60% of the pairs whose measurements differ by over 30%. The plane of lowest toughness was one that is seen to cleave most readily in 36 of 47 crystals. In a sample of planes, a finer k-mesh or a thicker slab moved the work by under 1%, but by 3% where a face reconstructs deeply. Single points in a second code, our DFT code, on the same structures gave most works within 2%, and all within about 4%. With dispersion a slab still attracts its images: twice the vacuum raised such functionals' works by up to 0.013 J/m², which is 3% of a layered crystal's. A harder search of the wider cells was then added wherever a wider form competes, except in metallic elements, but such a plane may have a still lower one. The traction is that of the cut of the lowest rigid work, and on the learned potential another cut's peak is over 10% lower in 4% of planes.", "doubts": ["Some of these results are doubtful; see the notes after them."], "rigid_work_of_separation_J_per_m2": {"r2SCAN": 3.87, "PBEsol": 3.76, "RPBE": 2.69, "r2SCAN+rVV10": 4.4}, "relaxed_work_of_separation_J_per_m2": {"r2SCAN": 3.1, "PBEsol": 3.02, "RPBE": 1.921, "r2SCAN+rVV10": 3.63}, "agreement_on_the_lowest_work": "The methods span 1.71 J/m², or 59% of their mean size.", "peak_traction_GPa": {"r2SCAN": 38.3, "PBEsol": 39.5, "RPBE": 30.2, "r2SCAN+rVV10": 40.2}, "agreement_on_the_traction": "The methods span 10 GPa, or 27% of their mean size.", "opening_at_the_peak_r2SCAN_ang": 0.37, "Griffith_toughness_r2SCAN_MPa_sqrt_m": [1.05, 1.06], "stiffness_along_the_normal_r2SCAN_GPa": 499, "cut": {"bonds_broken_in_the_cell": "4 Ru–O of 1.98 Å", "outermost_atoms": "2 O on both faces", "gap_between_its_atomic_planes_ang": 0.99, "bonds_broken_per_nm2": 16.4, "rigid_work_per_broken_bond_r2SCAN_eV": 1.47}, "perfect_crystal_r2SCAN": {"space_group": "P4_2/mnm (136)", "conventional_cell_to_which_the_indices_refer": {"a_ang": 4.479, "c_ang": 3.108}, "atoms": [{"element": "O", "neighbours_ang": "1 Ru at 1.934, 2 Ru at 1.984", "bader_charge_e": -0.92}, {"element": "Ru", "neighbours_ang": "2 O at 1.934, 4 O at 1.984", "bader_charge_e": 1.84}]}, "rigid_opening_r2SCAN": {"columns": ["opening_ang", "energy_J_per_m2", "traction_GPa"], "rows": ["0 | 0.0 | 0.05", "0.15 | 0.241 | 28.1", "0.3 | 0.749 | 37.6", "0.37 | 1.015 | 38.3", "0.45 | 1.318 | 37.3", "0.6 | 1.846 | 32.9", "0.8 | 2.425 | 25.1", "1.05 | 2.939 | 16.5", "1.4 | 3.366 | 8.8", "1.9 | 3.656 | 3.68", "2.6 | 3.806 | 1.16", "3.6 | 3.861 | 0.18", "apart | 3.868 | –"]}, "starts_on_the_coarser_mesh_r2SCAN": [{"start": "the rigid cut", "work_J_per_m2": 3.1, "ended": "as the one given"}, {"start": "a shake of the best", "work_J_per_m2": 3.1}], "relaxed_slab_r2SCAN": {"work_function_eV": 5.31, "outermost_atoms_of_either_face": [{"element": "O", "depth_ang": 0.0, "moved_outwards_ang": -0.08, "moved_sideways_ang": 0.09, "neighbours_ang": "2 Ru at 1.855", "bader_charge_e": -0.84}, {"element": "Ru", "depth_ang": 0.74, "moved_outwards_ang": -0.04, "moved_sideways_ang": 0.13, "neighbours_ang": "2 O at 1.855, 1 O at 1.921, 1 O at 1.963, 1 O at 2.074", "bader_charge_e": 1.77}, {"element": "O", "depth_ang": 1.48, "moved_outwards_ang": 0.0, "moved_sideways_ang": 0.04, "neighbours_ang": "1 Ru at 1.963, 1 Ru at 1.984, 1 Ru at 2.074", "bader_charge_e": -0.97}, {"element": "O", "depth_ang": 2.49, "moved_outwards_ang": -0.01, "moved_sideways_ang": 0.01, "neighbours_ang": "1 Ru at 1.921, 1 Ru at 1.939, 1 Ru at 1.977", "bader_charge_e": -0.87}], "structure": {"cell_ang": [[4.479, 0.0, 0.0], [0.0, 5.452, 0.0], [0.0, 0.0, 26.8]], "atoms_ang": ["O -3.188 2.502 6.328", "O -3.531 -0.224 6.328", "Ru 0.123 -1.719 7.065", "Ru -2.363 1.007 7.065", "O -1.334 -0.634 7.808", "O -0.906 2.092 7.808", "O -3.116 0.778 8.817", "O -3.603 -1.948 8.817", "Ru -0.017 -3.542 9.572", "Ru -2.222 -0.816 9.572", "O -1.372 -2.424 10.366", "O -0.868 0.302 10.366", "O -3.108 -0.982 11.354", "O -3.611 -3.708 11.354", "Ru 0.000 -5.315 12.136", "Ru -2.240 -2.589 12.136", "O -1.368 -4.191 12.916", "O -0.872 -1.465 12.916", "O -3.112 -2.758 13.910", "O -3.607 -5.484 13.910", "Ru 0.000 -7.086 14.690", "Ru -2.240 -4.360 14.690", "O -1.371 -5.967 15.472", "O -0.868 -3.241 15.472", "O -3.108 -4.525 16.460", "O -3.611 -7.251 16.460", "Ru 0.017 -8.859 17.254", "Ru -2.257 -6.133 17.254", "O -1.364 -7.727 18.009", "O -0.876 -5.001 18.009", "O -3.145 -6.315 19.018", "O -3.574 -9.041 19.018", "Ru -0.123 -10.682 19.761", "Ru -2.116 -7.956 19.761", "O -1.291 -9.451 20.498", "O -0.949 -6.725 20.498"]}}, "notes_on_the_results": {"doubts": ["So no moments are included. "]}, "run_times": ["r²SCAN relaxation of the crystal, in VASP (6 atoms): 337 s on 32 vCPUs (AMD EPYC).", "a search of cuts and their faces on the learned potential PET-MAD (36 atoms): 220 s on 16 vCPUs (AMD EPYC).", "r²SCAN relaxation of a slab, in VASP (36 atoms): 2,174 s on 32 vCPUs (AMD EPYC).", "r²SCAN relaxation of a slab, from a shake, in VASP (36 atoms): 2,987 s on 32 vCPUs (AMD EPYC).", "r²SCAN single point of the closed cell, in VASP (36 atoms): 703 s on 32 vCPUs (AMD EPYC).", "r²SCAN single point of a slab, in VASP, 2 runs (36 atoms): 802 to 964 s each on 32 vCPUs (AMD EPYC, Intel Xeon).", "r²SCAN single point of a partly opened cut, in VASP, 11 runs (36 atoms): 479 to 1,104 s each on 32 vCPUs (AMD EPYC, Intel Xeon).", "PBEsol relaxation of the crystal, in VASP (6 atoms): 79 s on 32 vCPUs (AMD EPYC).", "PBEsol single point of the closed cell, in VASP (36 atoms): 436 s on 32 vCPUs (AMD EPYC).", "PBEsol single point of a slab, in VASP, 2 runs (36 atoms): 590 to 752 s each on 32 vCPUs (AMD EPYC).", "PBEsol single point of a partly opened cut, in VASP (36 atoms): 570 s on 32 vCPUs (AMD EPYC).", "RPBE relaxation of the crystal, in VASP (6 atoms): 84 s on 32 vCPUs (AMD EPYC).", "RPBE single point of the closed cell, in VASP (36 atoms): 362 s on 32 vCPUs (Intel Xeon).", "RPBE single point of a slab, in VASP, 2 runs (36 atoms): 543 to 665 s each on 32 vCPUs (AMD EPYC).", "RPBE single point of a partly opened cut, in VASP (36 atoms): 518 s on 32 vCPUs (Intel Xeon).", "r²SCAN+rVV10 single point of the closed cell, in VASP (36 atoms): 846 s on 32 vCPUs (AMD EPYC).", "r²SCAN+rVV10 single point of a slab, in VASP, 2 runs (36 atoms): 817 to 1,124 s each on 32 vCPUs (AMD EPYC).", "r²SCAN+rVV10 single point of a partly opened cut, in VASP (36 atoms): 1,673 s on 32 vCPUs (AMD EPYC).", "r²SCAN phonons and stiffness of the unstrained crystal, in VASP (24 atoms): 2,859 s on 32 vCPUs (AMD EPYC)."]}